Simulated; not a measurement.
{"formula": "Rb4Br3F", "space_group": "P2/c", "property": "relaxed structure and formation energy", "method": {"name": "r²SCAN+rVV10", "program": "dft"}, "notes": ["A learned potential took the relaxation's first steps, and DFT finished it. No distortion of lower symmetry was looked for, except any that an order of spins or orbitals brings, so the crystal may be unstable against one.", "The hull is built from a list of measured and predicted phases of these elements, in the same method. Most of those were relaxed by a learned potential and then loosely by DFT, which in a few left the potential's cell as it was.", "A label such as Rb1 counts that element's sites, in the structure's order.", "The formation energy is relative to bcc Rb, solid Br₂ and F₂ molecules.", "Our list of phases has no other structure of this formula, so none was compared.", "The gap of a halide in r²SCAN+rVV10 is typically 25 to 35% too narrow, by our tests."], "structure": {"cell": {"a": 8.089, "b": 9.334, "c": 7.951, "beta": 109.77}, "sites": [["Rb", "4g", 0.2655, 0.1481, 0.023], ["Rb", "4g", 0.2911, 0.3937, 0.4912], ["Br", "2e", 0, 0.1259, 0.25], ["Br", "2e", 0, 0.6207, 0.25], ["Br", "2f", 0.5, 0.8734, 0.25], ["F", "2f", 0.5, 0.3899, 0.25]], "relaxed_in": "r²SCAN+rVV10", "before_relaxation": {"source": "a calculated one from the Alexandria database", "space_group": "P2/c", "cell": {"a": 8.371, "b": 9.614, "c": 8.087, "beta": 109.49}, "sites": [["Rb", "4g", 0.2565, 0.1384, 0.0124], ["Rb", "4g", 0.2907, 0.396, 0.4916], ["Br", "2e", 0, 0.131, 0.25], ["Br", "2e", 0, 0.6226, 0.25], ["Br", "2f", 0.5, 0.873, 0.25], ["F", "2f", 0.5, 0.4029, 0.25]]}}, "values": {"formation_energy_eV_per_atom": -2.158, "energy_above_hull_meV_per_atom": 60, "cohesive_energy_eV_per_atom": 3.24, "band_gap_eV": 4.66, "gap_is_direct": true, "least_direct_gap_eV": 4.66, "density_g_per_cm3": 3.53, "volume_Å3_per_atom": 35.31, "magnetic_order": "none", "dimensions_of_bonding": 3, "is_polar": false, "nearest_neighbours_Å": {"Rb–F": 2.95, "Rb–Br": 3.25}, "neighbours": {"Rb1": "1 F at 3.10 Å and 5 Br at 3.25 to 3.57 Å [RbFBr₅ octahedron, angles 84 to 97°]", "Rb2": "2 F at 2.95 and 2.97 Å and 4 Br at 3.26 to 3.62 Å [RbF₂Br₄ octahedron, uneven bonds, angles 81 to 98°]", "Br1": "6 Rb (2 at 3.25, 2 at 3.52 and 2 at 3.57 Å)", "Br2": "6 Rb (2 at 3.26, 2 at 3.29 and 2 at 3.62 Å)", "Br3": "6 Rb (2 at 3.31, 2 at 3.33 and 2 at 3.34 Å)", "F": "6 Rb (2 at 2.95, 2 at 2.97 and 2 at 3.10 Å)"}, "shortest_distances_of_other_pairs_Å": {"Rb–Rb": 3.88}, "lowest_mixture_of_other_formulas": [{"formula": "RbBr", "space_group": "Pm-3m", "share_of_atoms": 0.75, "formation_energy_eV_per_atom": -1.985, "structure_is_from": "the Materials Project"}, {"formula": "RbF", "space_group": "Fm-3m", "share_of_atoms": 0.25, "formation_energy_eV_per_atom": -2.916, "structure_is_from": "the Materials Project"}], "energy_above_that_mixture_meV_per_atom": 60}, "notes_on_the_results": {"notes": ["The RbBr in the mixture lies 3 meV per atom below its usual form, which is in space group Fm-3m (COD 9009737).", "The relaxed crystal is itself among the listed phases, one from Alexandria.", "No moments survive from a start with parallel spins.", "The band gap is direct, at Γ."], "on_the_method": {"known_error": "On compounds with a large volume per atom in our tests, it missed measured formation enthalpies by 0.06 eV per atom and volumes by 1.7% on average. Its competing phases and elements may have used any of our builds. Put on one zero, their energies agreed within 0.13 meV per atom in nine of ten, but about one magnetic run in fifty ended in another state."}}, "run_times": {"relaxation_and_ground_state": ["The learned potential PET-MAD, first guess at the structure, which DFT may not use (16 atoms): 11 s on 4 vCPUs (AMD EPYC).", "r²SCAN+rVV10 single point (16 atoms, 16 k-points, spin-polarised): 39 s on 4 vCPUs (Intel Xeon).", "r²SCAN+rVV10 relaxation, 2 runs (16 atoms): 11 s (16 k-points, 7 steps) and 14 s (72 k-points, 2 steps) on 16 vCPUs (Intel Xeon).", "r²SCAN+rVV10 single point with band energies (16 atoms, 16 k-points, bands at 70 k-points): 26 s on 16 vCPUs (Intel Xeon).", "r²SCAN+rVV10 single point with band energies (16 atoms, 16 k-points, bands at 5 k-points): 23 s on 4 vCPUs (Intel Xeon).", "Together these used 18 vCPU-minutes."]}}